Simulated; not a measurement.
{"formula": "MgAl2O4", "space_group": "Fd-3m", "property": "a dopant's or impurity's charge states, levels and formation energy", "of": {"defect": "As on Al's site"}, "series": ["Guests on Al's site in MgAl2O4 (Fd-3m)", "As on Al's site in different crystals"], "results": {"r²SCAN": {"method": {"name": "r²SCAN supercell at one k-point, searched from several starting structures in PBEsol, corrected for its size, and set against HSE06's band edges, with the energies of the states that are stable or nearly so from a larger supercell of 182 atoms", "program": "VASP 6.6.1 for the supercells and the alignment of the band edges, and our DFT code for the host's permittivities, gap in HSE06 and competing phases, with our own scripts for the search, the relaxations and the size correction", "known_error": "As it's run here, against 16 measured levels of s and p elements on a site (12 in Si or Ge), this method was 0.09 eV off on average, or 7% of the gap (34% at worst), where guessing mid-gap is 31% off. That passed our mark. It gave no value for 2 more. The tests of the method as it's run here weren't blind: the calculation, and our rules for which values count, were refined after results on those cases had been seen, though nothing was fitted to them. Formation energies were checked only for 8 interstitial 3d metals in Si, and were 0.43 eV (16%) from measured ones on average, and mostly too low.", "formation_energies": "They are VASP's, all raised by 0.01 eV, which is our DFT code's difference from it on single points at a charge of 0, each with its own elements. That is because VASP's PAW files here are lighter. At a charge of −4 the shifted energy still lies about 0.13 eV above our DFT code's."}, "values": {"host_band_gap_in_HSE06_eV": 7.18, "stable_charges": [2, 0, -2, -3, -4], "transition_levels": [{"charges": "+2/0", "above_valence_band_eV": 3.58, "below_conduction_band_eV": 3.6}, {"charges": "0/-2", "above_valence_band_eV": 6.12, "below_conduction_band_eV": 1.07}, {"charges": "-2/-3", "above_valence_band_eV": 6.71, "below_conduction_band_eV": 0.47}, {"charges": "-3/-4", "above_valence_band_eV": 6.86, "below_conduction_band_eV": 0.32}], "formation_energy_with_fermi_level_at_valence_band_top_eV": {"+2": -4.66, "+1": -0.85, "0": 2.51, "-1": 8.75, "-2": 14.75, "-3": 21.46, "-4": 28.32}, "formation_energy_with_fermi_level_in_mid_gap_eV": 2.51, "growth_for_these_energies": {"favours_the_defect": "most", "chemical_potentials_from_elements_at_0_K_eV": {"As": 0.0, "Al": -5.0}, "in_equilibrium_with": ["solid MgAs₂O₄ (structure by analogy)"]}, "unpaired_electrons": {"+2": 0, "0": 0, "-2": 0, "-3": 1, "-4": 0}, "capture_of_a_carrier": {"charge_before": 1, "captures": "hole", "zero_phonon_line_eV": 3.81, "relaxation_energy_eV": 1.88, "mean_phonon_energy_meV": 69, "huang_rhys_factor": 27.4, "classical_barrier_to_nonradiative_capture_eV": 0.5, "emission_peak_if_radiative_eV": 1.93, "emission_width_at_300_K_eV": 0.91}}, "bader_charges": {"method": "Bader's partition of r²SCAN's density in our DFT code, on VASP's structures and spins, in units of e. They are usually much smaller than formal charges.", "by_the_cell's_charge": {"+2": {"guest": 2.89, "atom_that_it_replaces": 2.59, "nearest_neighbours": [{"element": "O", "count": 6, "mean_charge": -1.51, "in_the_perfect_crystal": -1.73}]}, "0": {"guest": 1.69, "atom_that_it_replaces": 2.59, "nearest_neighbours": [{"element": "O", "count": 6, "mean_charge": -1.59, "in_the_perfect_crystal": -1.73}]}, "−2": {"guest": 0.46, "atom_that_it_replaces": 2.59, "nearest_neighbours": [{"element": "O", "count": 4, "mean_charge": -1.62, "in_the_perfect_crystal": -1.73}]}, "−3": {"guest": -0.2, "atom_that_it_replaces": 2.59, "nearest_neighbours": [{"element": "O", "count": 2, "mean_charge": -1.63, "in_the_perfect_crystal": -1.73}]}, "−4": {"guest": -0.85, "atom_that_it_replaces": 2.59, "nearest_neighbours": [{"element": "Mg", "count": 2, "mean_charge": 1.72, "in_the_perfect_crystal": 1.75}, {"element": "O", "count": 2, "mean_charge": -1.65, "in_the_perfect_crystal": -1.73}]}}}, "second_code": {"method": "Our DFT code repeated the stable states in r²SCAN as single points on VASP's structures and spins, with its own PAW files and its own energies of the elements. It then searched each for a lower electronic state, with the spin free and the atoms held. The structures, the band edges, any change in a larger supercell and any hydrogen-like estimate are taken from the first calculation, so those aren't checked.", "levels_above_valence_band": {"(+2/0)": {"VASP_eV": 3.58, "dft_eV": 3.65, "difference_as_percent_of_the_gap": 0.9}, "(0/−2)": {"VASP_eV": 6.12, "dft_eV": 6.09, "difference_as_percent_of_the_gap": -0.4}, "(−2/−3)": {"VASP_eV": 6.71, "dft_eV": 6.68, "difference_as_percent_of_the_gap": -0.5}, "(−3/−4)": {"VASP_eV": 6.86, "dft_eV": 6.81, "difference_as_percent_of_the_gap": -0.7}}, "formation_energy_from_the_elements_in_mid_gap": {"VASP_eV": 7.5, "dft_eV": 7.52, "difference_as_percent": 0.2}, "search_by_charge": {"+2": "It found no state more than 0.05 eV lower.", "0": "It found no state more than 0.05 eV lower.", "−2": "It found no state more than 0.05 eV lower.", "−3": "It found no state more than 0.05 eV lower.", "−4": "It found no state more than 0.05 eV lower."}}, "g0w0": {"method": "Our DFT code ran G₀W₀ from r²SCAN, without spin–orbit coupling, on the host's own cell, with a k-mesh of 3×3×3, and on the defect's closed shells, with the supercell's 84 sites and one k-point. A closed shell's quasiparticle gives the level with the atoms held, and our own code corrects that for the cell's size, taking its charge as a point. VASP's energy of the relaxation that follows is added where an electron leaves, and subtracted where one arrives. A level that takes several electrons at once is the mean of its steps. These levels weren't converged in the cell's size or checked against measurements, and a d or f level can depend strongly on the functional from which G₀W₀ starts.", "host's_gap_eV": 8.76, "levels": {"(+2/0)": {"r²SCAN's_level_as_percent_of_HSE06's_gap": 50, "G₀W₀'s_level_above_its_valence_band_eV": 4.42, "as_percent_of_its_gap": 50, "steps": [{"from_charge": 2, "to_charge": 1, "G₀W₀'s_level_with_the_atoms_held_eV": 6.72, "r²SCAN's_relaxation_energy_eV": 2.01, "change_in_a_larger_supercell_eV": 0.05}, {"from_charge": 0, "to_charge": 1, "G₀W₀'s_level_with_the_atoms_held_eV": 2.79, "r²SCAN's_relaxation_energy_eV": 1.31, "change_in_a_larger_supercell_eV": -0.03}]}, "(0/−2)": {"r²SCAN's_level_as_percent_of_HSE06's_gap": 85, "G₀W₀'s_level_above_its_valence_band_eV": 7.0, "as_percent_of_its_gap": 80, "steps": [{"from_charge": 0, "to_charge": -1, "G₀W₀'s_level_with_the_atoms_held_eV": 9.1, "r²SCAN's_relaxation_energy_eV": 1.89, "change_in_a_larger_supercell_eV": 0.01}, {"from_charge": -2, "to_charge": -1, "G₀W₀'s_level_with_the_atoms_held_eV": 5.35, "r²SCAN's_relaxation_energy_eV": 1.39, "change_in_a_larger_supercell_eV": 0.04}]}, "(−2/−3)": {"r²SCAN's_level_as_percent_of_HSE06's_gap": 93, "G₀W₀'s_level_above_its_valence_band_eV": 7.61, "as_percent_of_its_gap": 87, "steps": [{"from_charge": -2, "to_charge": -3, "G₀W₀'s_level_with_the_atoms_held_eV": 9.87, "r²SCAN's_relaxation_energy_eV": 1.91, "change_in_a_larger_supercell_eV": -0.35}]}, "(−3/−4)": {"r²SCAN's_level_as_percent_of_HSE06's_gap": 96, "G₀W₀'s_level_above_its_valence_band_eV": 7.7, "as_percent_of_its_gap": 88, "steps": [{"from_charge": -4, "to_charge": -3, "G₀W₀'s_level_with_the_atoms_held_eV": 6.94, "r²SCAN's_relaxation_energy_eV": 1.23, "change_in_a_larger_supercell_eV": -0.47}]}}}}, "HSE06": {"method": {"name": "HSE06 supercell at one k-point, with the atoms relaxed from where r²SCAN left them after a search in PBEsol, and corrected for its size, with r²SCAN's changes of energy in a larger supercell of 182 atoms", "program": "Our DFT code, after the semilocal runs in VASP 6.6.1, with our own scripts for the search, the relaxations and the size correction", "known_error": "As it's run here, against 18 measured levels of s and p elements on a site (13 in Si or Ge), this method was 0.08 eV off on average, or 9% of the gap (36% at worst), and mostly too high, where guessing mid-gap is 32% off. That passed our mark. The tests of the method as it's run here weren't blind: the calculation, and our rules for which values count, were refined after results on those cases had been seen, though nothing was fitted to them."}, "values": {"host_band_gap_eV": 7.18, "stable_charges": [2, 0, -2, -4], "further_charges_may_be_stable": true, "transition_levels": [{"charges": "+2/0", "above_valence_band_eV": 3.67, "below_conduction_band_eV": 3.51}, {"charges": "0/-2", "above_valence_band_eV": 6.03, "below_conduction_band_eV": 1.15}, {"charges": "-2/-4", "above_valence_band_eV": 6.68, "below_conduction_band_eV": 0.5}]}}, "DD-RSH-CAM": {"method": {"name": "DD-RSH-CAM supercell at one k-point, with the atoms relaxed from where r²SCAN left them after a search in PBEsol, and corrected for its size, with r²SCAN's changes of energy in a larger supercell of 182 atoms", "program": "Our DFT code, after the semilocal runs in VASP 6.6.1, with our own scripts for the search, the relaxations and the size correction", "known_error": "As it's run here, against 16 measured levels of s and p elements on a site (13 in Si or Ge), this method was 0.10 eV off on average, or 10% of the gap (42% at worst), and mostly too high, where guessing mid-gap is 31% off. That passed our mark. It gave no value for 2 more. The tests of the method as it's run here weren't blind: the calculation, and our rules for which values count, were refined after results on those cases had been seen, though nothing was fitted to them."}, "values": {"host_band_gap_eV": 9.23, "stable_charges": [2, 0, -2, -3, -4], "transition_levels": [{"charges": "+2/0", "above_valence_band_eV": 5.4, "below_conduction_band_eV": 3.83}, {"charges": "0/-2", "above_valence_band_eV": 7.36, "below_conduction_band_eV": 1.87}, {"charges": "-2/-3", "above_valence_band_eV": 7.99, "below_conduction_band_eV": 1.24}, {"charges": "-3/-4", "above_valence_band_eV": 8.05, "below_conduction_band_eV": 1.18}]}}}, "agreement": "The functionals r²SCAN, HSE06 and DD-RSH-CAM agree that this defect can turn positive (a donor level) or negative (an acceptor level), but not on its charges: in r²SCAN and DD-RSH-CAM it is stable at a charge of +2, 0, −2, −3 and −4; in HSE06 at +2, 0, −2 and −4. A level counts here however deep it is, and needn't dope the crystal. Further charges may be stable in HSE06. Of the levels that can be compared, (+2/0) differs most: r²SCAN, HSE06 and DD-RSH-CAM put it 50%, 51% and 59% of the way up their gaps, and differ by 9% of the gap. These results aren't independent: the hybrids start from r²SCAN's structures and spins, or from each other's, and try no other charge, and r²SCAN takes HSE06's band edges.", "formation_energy_from_the_elements_in_mid_gap": {"about": "The guest comes from its element at 0 K, and any atom that it replaces returns to its own, so no compound limits their chemical potentials. The Fermi level is in the middle of HSE06's gap, and each method has its own lowest charge there. The elements have r²SCAN's structures and magnetic orders in each method, but for weak moments and moves worth under 0.05 eV, and any change that r²SCAN found in a larger supercell is added in each. Unless it's noted otherwise, the r²SCAN and rev-vdW-DF2 values are VASP's, shifted by our DFT code's difference from it on single points in r²SCAN. The HSE06 value comes from the same code and supercells as its levels, with no dispersion forces. The rev-vdW-DF2 value comes from single points in VASP on r²SCAN's structures and spins, at each charge within 0.5 eV of the lowest in r²SCAN. HSE06's and rev-vdW-DF2's formation energies haven't been checked against measurements. The charge in mid-gap is 0 in r²SCAN, +2 in HSE06, 0 in rev-vdW-DF2.", "r²SCAN": {"program": "VASP, shifted towards our DFT code", "charge": 0, "energy_eV": 7.52}, "HSE06": {"program": "our DFT code", "charge": 2, "energy_eV": 7.25, "by_charge_with_fermi_level_at_valence_band_top_eV": {"+2": 0.07, "0": 7.42, "−2": 19.48, "−4": 32.84}}, "rev-vdW-DF2": {"program": "VASP, shifted towards our DFT code", "charge": 0, "energy_eV": 6.79}, "agreement": {"on_the_sign": "they agree", "spread_eV": 0.73, "spread_as_percent_of_the_mean_size": 10}}, "explaining_quantities": {"about": "These are for the first supercell, and the charges that came out stable, except those whose energy is only an estimate. Each functional relaxes from the last one's structure, and stops once it's predicted to gain under 8 meV more (16 in r²SCAN, after its first step), so distances may be a few hundredths of an Å off its own minimum, or still the last one's. One k-point can split bonds that should be equal, by as much as 6% for a soft centre in a narrow gap, and so a splitting of that size doesn't show a real distortion. A guest's move off its site may be false too. Orbitals are Kohn–Sham ones at the supercell's one k-point, which misses the band edges, and count from that functional's own valence-band top with no correction for the cell's charge, so they aren't transition levels. The nearest atoms needn't all be bonded.", "host_band_edges_on_r²SCAN's_structure_with_the_mean_potentials_aligned": {"r²SCAN": {"valence_band_top_eV": 0.0, "conduction_band_bottom_eV": 6.2}, "HSE06": {"valence_band_top_eV": -0.86, "conduction_band_bottom_eV": 6.32}}, "host_static_permittivity_in_r²SCAN_principal_values": [8.0, 8.0, 8.0], "r²SCAN": {"moments_and_shares": "within VASP's atomic spheres", "nearest_atoms_of_the_replaced_atom_Å": {"O": [1.92, 1.92, 1.92, 1.92, 1.92, 1.92]}, "by_charge": {"+2": {"nearest_atoms_Å": {"O": [1.84, 1.84, 1.84, 1.84, 1.84, 1.84]}, "guest_off_its_site_Å": 0.0, "largest_move_of_a_host_atom_Å": 0.08, "the_cell's_moment_μB": 0, "highest_filled_orbital": {"eV": -0.1, "percent_on_the_guest": 0}, "lowest_empty_orbital": {"eV": 4.67, "percent_on_the_guest": 38}}, "0": {"no_atom_moved_in_this_functional": true, "nearest_atoms_Å": {"O": [2.1, 2.1, 2.1, 2.1, 2.1, 2.11]}, "guest_off_its_site_Å": 0.0, "largest_move_of_a_host_atom_Å": 0.2, "the_cell's_moment_μB": 0, "highest_filled_orbital": {"eV": 2.28, "percent_on_the_guest": 28}, "lowest_empty_orbital": {"eV": 6.44, "percent_on_the_guest": 46}}, "-2": {"no_atom_moved_in_this_functional": true, "nearest_atoms_Å": {"O": [2.15, 2.16, 2.16, 2.17, 2.8, 2.8]}, "guest_off_its_site_Å": 0.01, "largest_move_of_a_host_atom_Å": 0.92, "the_cell's_moment_μB": 0, "highest_filled_orbital": {"eV": 3.95, "percent_on_the_guest": 55}, "lowest_empty_orbital": {"eV": 6.31, "percent_on_the_guest": 43}}, "-3": {"nearest_atoms_Å": {"O": [2.11, 2.11, 2.65, 2.66], "Mg": [2.63, 2.63]}, "guest_off_its_site_Å": 0.7, "largest_move_of_a_host_atom_Å": 0.86, "the_cell's_moment_μB": 1, "moment_on_the_guest_μB": 0.33, "highest_filled_orbital": {"eV": 3.93, "percent_on_the_guest": 53}, "lowest_empty_orbital": {"eV": 5.36, "percent_on_the_guest": 54}}, "-4": {"nearest_atoms_Å": {"O": [2.13, 2.17], "Mg": [2.48, 2.48], "Al": [2.72, 2.75]}, "guest_off_its_site_Å": 0.85, "largest_move_of_a_host_atom_Å": 0.87, "the_cell's_moment_μB": 0, "highest_filled_orbital": {"eV": 4.59, "percent_on_the_guest": 56}, "lowest_empty_orbital": {"eV": 7.13, "percent_on_the_guest": 13}}}}, "HSE06": {"moments_and_shares": "Hirshfeld's and Voronoi's, in our DFT code", "nearest_atoms_of_the_replaced_atom_Å": {"O": [1.92, 1.92, 1.92, 1.92, 1.92, 1.92]}, "by_charge": {"+2": {"nearest_atoms_Å": {"O": [1.83, 1.83, 1.83, 1.83, 1.83, 1.83]}, "guest_off_its_site_Å": 0.0, "largest_move_of_a_host_atom_Å": 0.1, "the_cell's_moment_μB": 0, "highest_filled_orbital": {"eV": -0.11, "percent_on_the_guest": 0}, "lowest_empty_orbital": {"eV": 6.17, "percent_on_the_guest": 28}}, "0": {"nearest_atoms_Å": {"O": [2.09, 2.09, 2.1, 2.1, 2.1, 2.1]}, "guest_off_its_site_Å": 0.0, "largest_move_of_a_host_atom_Å": 0.2, "the_cell's_moment_μB": 0, "highest_filled_orbital": {"eV": 2.67, "percent_on_the_guest": 24}, "lowest_empty_orbital": {"eV": 7.62, "percent_on_the_guest": 33}}, "-2": {"nearest_atoms_Å": {"O": [2.14, 2.14, 2.15, 2.15, 2.8, 2.8]}, "guest_off_its_site_Å": 0.01, "largest_move_of_a_host_atom_Å": 0.92, "the_cell's_moment_μB": 0, "highest_filled_orbital": {"eV": 4.31, "percent_on_the_guest": 53}, "lowest_empty_orbital": {"eV": 7.53, "percent_on_the_guest": 35}}, "-4": {"nearest_atoms_Å": {"O": [2.12, 2.17], "Mg": [2.47, 2.48], "Al": [2.74, 2.74]}, "guest_off_its_site_Å": 0.84, "largest_move_of_a_host_atom_Å": 0.86, "the_cell's_moment_μB": 0, "highest_filled_orbital": {"eV": 4.87, "percent_on_the_guest": 50}, "lowest_empty_orbital": {"eV": 8.13, "percent_on_the_guest": 7}}}}, "DD-RSH-CAM": {"moments_and_shares": "Hirshfeld's and Voronoi's, in our DFT code", "nearest_atoms_of_the_replaced_atom_Å": {"O": [1.91, 1.91, 1.91, 1.91, 1.91, 1.91]}, "by_charge": {"+2": {"nearest_atoms_Å": {"O": [1.82, 1.82, 1.82, 1.82, 1.82, 1.82]}, "guest_off_its_site_Å": 0.0, "largest_move_of_a_host_atom_Å": 0.11, "the_cell's_moment_μB": 0, "highest_filled_orbital": {"eV": -0.12, "percent_on_the_guest": 0}, "lowest_empty_orbital": {"eV": 8.88, "percent_on_the_guest": 23}}, "0": {"nearest_atoms_Å": {"O": [2.09, 2.09, 2.09, 2.09, 2.09, 2.1]}, "guest_off_its_site_Å": 0.0, "largest_move_of_a_host_atom_Å": 0.2, "the_cell's_moment_μB": 0, "highest_filled_orbital": {"eV": 3.3, "percent_on_the_guest": 27}, "lowest_empty_orbital": {"eV": 9.86, "percent_on_the_guest": 28}}, "-2": {"nearest_atoms_Å": {"O": [2.14, 2.15, 2.15, 2.16, 2.8, 2.81]}, "guest_off_its_site_Å": 0.0, "largest_move_of_a_host_atom_Å": 0.93, "the_cell's_moment_μB": 0, "highest_filled_orbital": {"eV": 4.78, "percent_on_the_guest": 55}, "lowest_empty_orbital": {"eV": 9.64, "percent_on_the_guest": 35}}, "-3": {"nearest_atoms_Å": {"O": [2.07, 2.07, 2.69, 2.7], "Mg": [2.64, 2.64]}, "guest_off_its_site_Å": 0.71, "largest_move_of_a_host_atom_Å": 0.86, "the_cell's_moment_μB": 1, "moment_on_the_guest_μB": 0.54, "highest_filled_orbital": {"eV": 4.88, "percent_on_the_guest": 53}, "lowest_empty_orbital": {"eV": 8.6, "percent_on_the_guest": 48}}, "-4": {"nearest_atoms_Å": {"O": [2.1, 2.14], "Mg": [2.47, 2.48], "Al": [2.73, 2.76]}, "guest_off_its_site_Å": 0.86, "largest_move_of_a_host_atom_Å": 0.87, "the_cell's_moment_μB": 0, "highest_filled_orbital": {"eV": 5.42, "percent_on_the_guest": 52}, "lowest_empty_orbital": {"eV": 10.28, "percent_on_the_guest": 5}}}}}, "structure": {"host": {"relaxed_in": "r²SCAN", "relaxed_by": "our DFT code", "origin_choice": 2, "cell": {"a": 8.085}, "sites": [["Mg", "8a", 0.125, 0.125, 0.125], ["Al", "16d", 0.5, 0.5, 0.5], ["O", "32e", 0.2636, 0.2636, 0.2636]], "starting_structure": "a measured one from the Crystallography Open Database"}, "defect_in_r²SCAN": {"supercell_vectors_Å": [[-8.085, -4.042, 4.042], [-4.042, 4.042, 8.085], [-4.042, 8.085, -4.042]], "the_16_nearest_atoms_from_the_guest_by_charge_Å": {"+2": [["O", 0.08, 1.84, 0.08], ["O", -0.08, -1.84, -0.08], ["O", 1.84, 0.08, 0.08], ["O", -1.84, -0.08, -0.08], ["O", -0.08, -0.08, -1.84], ["O", 0.08, 0.08, 1.84], ["Al", 0.0, -2.07, -2.07], ["Al", -2.06, -2.07, 0.0], ["Al", 0.0, 2.07, 2.07], ["Al", 2.07, 2.07, 0.0], ["Al", -2.07, 0.01, -2.07], ["Al", 2.07, -0.01, 2.07], ["O", -1.88, -1.88, -1.88], ["O", 1.88, 1.88, 1.88], ["Mg", 1.04, -3.06, 1.04], ["Mg", -1.04, 3.06, -1.04]], "0": [["O", -0.17, -0.18, -2.09], ["O", 2.09, 0.17, 0.17], ["O", -2.09, -0.18, -0.17], ["O", -0.17, -2.09, -0.17], ["O", 0.17, 0.17, 2.09], ["O", 0.18, 2.09, 0.18], ["Al", -2.07, -0.04, -2.07], ["Al", 2.07, 0.04, 2.07], ["Al", 0.04, 2.07, 2.08], ["Al", -0.04, -2.07, -2.07], ["Al", -2.07, -2.07, -0.04], ["Al", 2.08, 2.07, 0.04], ["Mg", 1.02, 1.02, -3.05], ["Mg", -3.05, 1.02, 1.02], ["Mg", -1.02, 3.05, -1.02], ["Mg", 3.05, -1.03, -1.02]], "-2": [["O", -0.19, -0.34, -2.12], ["O", 2.12, 0.33, 0.2], ["O", -2.13, -0.34, -0.21], ["O", 0.21, 0.34, 2.13], ["O", -0.37, -2.75, -0.37], ["O", 0.39, 2.75, 0.38], ["Al", -2.06, -0.14, -2.07], ["Al", 2.07, 0.13, 2.07], ["Al", -2.09, -2.2, -0.08], ["Al", 0.09, 2.19, 2.1], ["Al", -0.08, -2.2, -2.1], ["Al", 2.11, 2.19, 0.09], ["Mg", -2.93, 1.0, 0.95], ["Mg", -0.95, 2.95, -0.95], ["Mg", -0.94, -1.01, 2.94], ["Mg", 0.95, 1.0, -2.94]], "-3": [["O", -1.89, -0.42, -0.83], ["O", 0.84, 0.42, 1.89], ["Mg", -2.4, 0.99, 0.47], ["Mg", -0.46, -0.99, 2.4], ["O", 0.24, -0.31, -2.62], ["O", 2.63, 0.31, -0.24], ["Al", -1.62, -2.21, -0.58], ["Al", 0.59, 2.22, 1.63], ["O", 0.14, -2.69, -0.86], ["O", 0.87, 2.69, -0.13], ["Al", -1.57, -0.16, -2.6], ["Al", 2.61, 0.16, 1.58], ["O", -1.66, -2.22, 1.42], ["O", -1.42, 2.22, 1.68], ["Mg", -0.48, 2.96, -1.43], ["Mg", 1.44, -2.97, 0.49]], "-4": [["O", 1.83, 0.43, 1.0], ["O", -1.01, -0.43, -1.87], ["Mg", 0.39, 0.96, -2.25], ["Mg", 2.26, -0.95, -0.39], ["Al", -0.64, -2.18, -1.5], ["Al", 1.51, 2.2, 0.66], ["O", -0.98, -2.69, 0.24], ["O", -0.23, 2.69, 0.98], ["O", -0.33, 0.33, 2.85], ["O", -2.85, -0.32, 0.33], ["O", 1.59, 2.28, -1.34], ["O", 1.36, -2.27, -1.59], ["Al", -2.73, -0.16, -1.46], ["Al", 1.46, 0.17, 2.73], ["Mg", 0.39, -2.93, 1.53], ["Mg", -1.52, 2.94, -0.38]]}}}, "notes": {"on all the methods": ["Charges from +2 to −4 were calculated, in a supercell of 84 atoms whose images lie 9.9 Å apart. There, at one mean-value k-point, away from Γ, VASP relaxed 93 defect structures with PBEsol, and then, with r²SCAN, the best at each charge that the defect held. A relaxation stops, often at its first step in the second functional, once it is predicted to gain under 4 meV more in the first or 8 meV in the second (16 after its first step), and that gain is counted. One that runs out of steps may have up to 50 meV left. The size correction (after Kumagai and Oba) uses a static permittivity of 8.0. Of the structures in PBEsol, 52 began from random distortions, at charges of +2, +1, 0, −1, −2, −3 and −4. Where PBEsol left other forms near the best there, the lowest few were relaxed in r²SCAN too. Last, 13 in PBEsol began from the best structure of a nearby charge. That stage found no clearly lower state that is counted. Since the first supercell's size can decide between close structures, one more of them, at a charge of −4, was relaxed in r²SCAN in a larger one too. No clearly lower state came of that.", "Only the nearest neighbours are listed, so longer bonds may be left out.", "Every value leaves out spin–orbit coupling, which in r²SCAN hardly changes the host's gap.", "The host was relaxed with its symmetry kept. On a coarser k-mesh that both codes took, VASP's gap with the supercell's PAW files differs from our DFT code's in HSE06 by −0.018 eV (−0.3%), and in DD-RSH-CAM by −0.079 eV (−0.9%). The conduction-band bottom is set by our DFT code's gap, so depths below it from VASP's cells would change by as much against VASP's own.", "DD-RSH-CAM's share of exact exchange comes from the electronic permittivity in r²SCAN, and wasn't made self-consistent. Fitted to the screening in the random-phase approximation on r²SCAN's bands, its inverse range is 1.50 Å⁻¹.", "The search can still miss a lower structure. In 91 settled defects of a random sample, twelve further random starting structures at each charge that they held lowered the least energy at some Fermi level by over 0.1 eV in 11, in r²SCAN's first supercell. The median of those falls was 0.4 eV (17% of the gap), and the largest 1.9 eV. Counting unstable charges too, 27 of 424 states fell by over 0.1 eV. This record's values include no such further random structures.", "To scale any error here, 0.1 eV is 1.4% of this crystal's gap in HSE06. The tests and other runs of ours that the methods' notes cite mostly used earlier builds of the programs."], "on r²SCAN": ["Aligned by the mean electrostatic potential, HSE06's valence-band top lies 0.86 eV below r²SCAN's, and its conduction-band bottom 0.11 eV above r²SCAN's, whose gap is 6.20 eV with the supercell's settings. Unless it is said below, a deep level stays put while those edges move, so its depth changes by that edge's shift.", "With r²SCAN, VASP also relaxed the states that are stable or nearly so in a larger supercell, of 182 atoms whose images lie 12.8 Å apart, and corrected them likewise. That changed their energies by −0.09 eV at +2, −0.04 eV at +1, −0.06 eV at 0, −0.05 eV at −1, −0.01 eV at −2, −0.37 eV at −3 and −0.84 eV at −4. The results include those changes, while the structures and the relaxation that follows a capture are the first cell's. Any other charge takes the change of the nearest one that was repeated. Counting from the valence-band top, the first cell alone gave (+2/0) at 3.57 eV; (0/−2) at 6.09 eV; (−2/−3) at 7.07 eV. A still larger cell might move (−2/−3) and (−3/−4) by up to as much again, either way.", "The level (+2/0) takes more than one electron at once (negative U), and there the charge +1 lies 0.23 eV higher. The level (0/−2) takes more than one electron at once (negative U), and there the charge −1 lies 0.12 eV higher.", "At a charge of +2, it has 6 O at 1.84 Å, where Al had 6 O at 1.92 Å. At a charge of 0, it has 6 O at 2.10 Å, where Al had 6 O at 1.92 Å. At a charge of −2, it has 4 O at 2.16 Å, where Al had 6 O at 1.92 Å (of which 2 O are now 2.80 Å away), and 2 O atoms have moved 0.9 Å away from the defect's site. At a charge of −3, with one unpaired electron and 54% of the atoms' spin on one As, it has 2 O at 2.11 Å, where Al had 6 O at 1.92 Å (of which 4 O are now 2.65 to 2.83 Å away), and lies 0.7 Å off the site, and 2 O atoms have moved 0.9 Å away from the defect's site. At a charge of −4, it has 2 O at 2.13 to 2.17 Å and 2 Mg at 2.48 Å, where Al had 6 O at 1.92 Å (of which 4 O are now 2.88 Å away), and lies 0.8 Å off the site, and 4 O atoms have moved 0.7 to 0.9 Å away from the defect's site.", "At a charge of +1 the defect can capture a hole from the valence-band top, which frees 3.81 eV. The atoms then move, by 1.7 amu^½ Å in mass-weighted distance, and give 1.88 eV to phonons, so the emission peaks at 1.93 eV. Of that relaxation, 0.46 eV is the correction for the cell's size, mostly for the ions' polarisation beyond it. The motion and its forces are only those within the cell. By the forces that set off that motion, the phonons' mean energy is 69 meV, and so the Huang–Rhys factor is 27. That makes the band 0.85 eV wide at half its height in the cold, and 0.91 eV at 300 K. The two states' parabolas cross 0.50 eV up, which is the classical barrier to capture without light. Any error in HSE06's gap passes into these energies. This capture is at the level (+2/+1), 3.81 eV above the valence-band top and 3.37 eV below the conduction-band bottom. That isn't among the levels above, since the state at a charge of +1 misses being stable by 0.23 eV where it comes nearest. In that state, with one unpaired electron, it has 6 O at 1.99 Å, where Al had 6 O at 1.92 Å. Stiff modes rule the phonons' mean energy, so the Huang–Rhys factor is a lower bound. The hole is taken from its band's edge, though by this method it first traps itself in this crystal, by 0.67 eV, which would lower the zero-phonon line by as much. In our tests of an earlier version of this method in GaN, emission peaks were 0.15 to 0.9 eV too low, or 4 to 26% of its gap.", "O₂ is taken as no richer than at 1000 K and 1 bar, and all else is at 0 K. With the Fermi level less than 2.33 eV above the valence-band top, or less than 0.10 eV below the conduction-band bottom, its energy is below zero, so it would form until it had pushed the Fermi level back.", "The size correction reaches 4.0 eV in the first supercell, so the energy at a charge of −3 and −4 is less sure. The charge −3 is stable by only 0.07 eV, which is within this method's error, so it may not be stable at all. HSE06 often makes so wide a gap too narrow, by a few tenths of an eV or, in the widest, by over 2 eV, so levels may lie further from one edge or both than is given, and one just inside the true gap may be missed. The edges' error also passes into the formation energies of charged states, and of those with a shallow or localised carrier.", "The chemical potentials rest on energies at 0 K in r²SCAN, by our DFT code, of the elements, the host and any competing phases, each relaxed within its symmetry and searched for lower magnetic states in small cells. Those phases were picked from lists of known and predicted crystals by earlier calculations and learned potentials' estimates, so one may have been missed. Unmeasured cells that seem to be only the host with a little of the guest weren't counted.", "The formation energy depends only on the difference between the two chemical potentials, and other pairs may give the same.", "The potentials depend on a compound of which our lists have no measured structure. If it isn't really so stable, the defect would usually cost less."], "on HSE06": ["Our DFT code then relaxed the perfect cell and seven of the defect's structures in HSE06, on the same lattice. The perfect cell's atoms hardly moved. The valence-band top and the gap of 7.18 eV are HSE06's by our DFT code for the crystal's own cell, whose atoms were relaxed likewise, but on a k-mesh and with its symmetry kept. That hardly changed the gap.", "At each structure's end our DFT code searched for a lower electronic state, with the net spin free. The atoms were held in that search, so it can miss a state that is lower only once they have moved. For the states that count it found none more than 0.03 eV lower.", "With r²SCAN, VASP also relaxed the states that are stable or nearly so in a larger supercell, of 182 atoms whose images lie 12.8 Å apart, and corrected them likewise. That changed their energies by −0.09 eV at +2, −0.04 eV at +1, −0.06 eV at 0, −0.05 eV at −1, −0.01 eV at −2, −0.37 eV at −3 and −0.84 eV at −4. HSE06 wasn't run in that cell, and its energies at those charges are given the same changes. A still larger cell might move a level by up to as much again, either way. Any other charge takes the change of the nearest one that was repeated.", "As the Fermi level rises through the gap, the defect's charge goes from +2 to 0, then −2, then −4. (+2/0) lies 3.67 eV above the valence-band top and 3.51 eV below the conduction-band bottom. It takes more than one electron at once (negative U), and there the charge +1 lies 0.31 eV higher. (0/−2) lies 6.03 eV above the valence-band top and 1.15 eV below the conduction-band bottom. It takes more than one electron at once (negative U), and there the charge −1 lies 0.16 eV higher. (−2/−4) lies 6.68 eV above the valence-band top and 0.50 eV below the conduction-band bottom. It takes more than one electron at once, but there the charge −3 lies 0.01 eV higher, so near that a negative U isn't shown.", "Counting from the valence-band top, the study from r²SCAN's energies, in the same gap, has (+2/0) at 3.58 eV; (0/−2) at 6.12 eV; (−2/−3) at 6.71 eV; (−3/−4) at 6.86 eV.", "At a charge of +2, it has 6 O at 1.83 Å, where Al had 6 O at 1.92 Å. At a charge of 0, it has 6 O at 2.10 Å, where Al had 6 O at 1.92 Å. At a charge of −2, it has 4 O at 2.15 Å, where Al had 6 O at 1.92 Å (of which 2 O are now 2.80 Å away), and 2 O atoms have moved 0.9 Å away from the defect's site. At a charge of −4, it has 2 O at 2.12 to 2.17 Å and 2 Mg at 2.48 Å, where Al had 6 O at 1.92 Å (of which 4 O are now 2.86 to 2.88 Å away), and lies 0.8 Å off the site, and 4 O atoms have moved 0.7 to 0.9 Å away from the defect's site.", "The defect's own relaxation in HSE06 gained 0.01 eV at +2, 0.01 eV at +1, 0.00 eV at 0, 0.01 eV at −1, 0.01 eV at −2, 0.01 eV at −3 and 0.00 eV at −4.", "The following capture's numbers are only for information, and aren't settled, since one of its two states isn't counted as stable. At a charge of +1 the defect can capture an electron from the conduction-band bottom, which frees 3.82 eV. The atoms then move, by 1.6 amu^½ Å in mass-weighted distance, and give 1.74 eV to phonons, so the emission peaks at 2.08 eV. Of that relaxation, 0.46 eV is the correction for the cell's size, mostly for the ions' polarisation beyond it. The motion and its forces are only those within the cell. By the forces that set off that motion, the phonons' mean energy is 81 meV, and so the Huang–Rhys factor is 21. That makes the band 0.88 eV wide at half its height in the cold, and 0.92 eV at 300 K. The two states' parabolas cross 0.63 eV up, which is the classical barrier to capture without light. Any error in HSE06's gap passes into these energies. This capture is at the level (+1/0), 3.36 eV above the valence-band top and 3.82 eV below the conduction-band bottom. That isn't among the levels above, since the state at a charge of +1 misses being stable by 0.31 eV where it comes nearest. In that state, with one unpaired electron and 89% of the atoms' spin on one As and six O, it has 6 O at 1.97 Å, where Al had 6 O at 1.92 Å.", "HSE06 often makes so wide a gap too narrow, by a few tenths of an eV or, in the widest, by over 2 eV, so levels may lie further from one edge or both than is given, and one just inside the true gap may be missed."], "on DD-RSH-CAM": ["Our DFT code then relaxed the perfect cell and seven of the defect's structures in DD-RSH-CAM, on the same lattice. The perfect cell's atoms moved by up to 0.01 Å, which gained 0.05 eV, and the defect's structures were given the same moves beforehand. The valence-band top and the gap of 9.24 eV are DD-RSH-CAM's by our DFT code for the crystal's own cell, whose atoms were relaxed likewise, but on a k-mesh and with its symmetry kept. That narrowed the gap by 0.02 eV. DD-RSH-CAM's share of exact exchange falls from 100% at short range to 34% at long range, which is the inverse of the crystal's electronic permittivity, and is half way between at 0.3 Å.", "At each structure's end our DFT code searched for a lower electronic state, with the net spin free. The atoms were held in that search, so it can miss a state that is lower only once they have moved. For the states that count it found none more than 0.03 eV lower.", "With r²SCAN, VASP also relaxed the states that are stable or nearly so in a larger supercell, of 182 atoms whose images lie 12.8 Å apart, and corrected them likewise. That changed their energies by −0.09 eV at +2, −0.04 eV at +1, −0.06 eV at 0, −0.05 eV at −1, −0.01 eV at −2, −0.37 eV at −3 and −0.84 eV at −4. DD-RSH-CAM wasn't run in that cell, and its energies at those charges are given the same changes. A still larger cell might move a level by up to as much again, either way. Any other charge takes the change of the nearest one that was repeated.", "As the Fermi level rises through the gap, the defect's charge goes from +2 to 0, then −2, then −3, then −4. (+2/0) lies 5.40 eV above the valence-band top and 3.83 eV below the conduction-band bottom. It takes more than one electron at once (negative U), and there the charge +1 lies 0.45 eV higher. (0/−2) lies 7.36 eV above the valence-band top and 1.87 eV below the conduction-band bottom. It takes more than one electron at once (negative U), and there the charge −1 lies 0.13 eV higher. (−2/−3) lies 7.99 eV above the valence-band top and 1.24 eV below the conduction-band bottom. (−3/−4) lies 8.05 eV above the valence-band top and 1.18 eV below the conduction-band bottom.", "Counting from the valence-band top, the study from r²SCAN's energies, in HSE06's gap of 7.2 eV, has (+2/0) at 3.58 eV; (0/−2) at 6.12 eV; (−2/−3) at 6.71 eV; (−3/−4) at 6.86 eV. That puts (+2/0) 3.60 eV, (0/−2) 1.06 eV, (−2/−3) 0.47 eV and (−3/−4) 0.32 eV below HSE06's conduction-band bottom.", "At a charge of +2, it has 6 O at 1.82 Å, where Al had 6 O at 1.91 Å. At a charge of 0, it has 6 O at 2.09 Å, where Al had 6 O at 1.91 Å. At a charge of −2, it has 4 O at 2.15 Å, where Al had 6 O at 1.91 Å (of which 2 O are now 2.80 Å away), and 2 O atoms have moved 0.9 Å away from the defect's site. At a charge of −3, with one unpaired electron and 54% of the atoms' spin on one As, it has 2 O at 2.07 Å, where Al had 6 O at 1.91 Å (of which 4 O are now 2.69 to 2.83 Å away), and lies 0.7 Å off the site, and 2 O atoms have moved 0.9 Å away from the defect's site. At a charge of −4, it has 2 O at 2.10 to 2.14 Å and 2 Mg at 2.48 Å, where Al had 6 O at 1.91 Å (of which 4 O are now 2.87 to 2.93 Å away), and lies 0.9 Å off the site, and 4 O atoms have moved 0.7 to 0.9 Å away from the defect's site.", "The defect's own relaxation in DD-RSH-CAM gained 0.04 eV at +2, 0.03 eV at +1, 0.01 eV at 0, 0.02 eV at −1, 0.03 eV at −2, 0.04 eV at −3 and 0.03 eV at −4.", "The following capture's numbers are only for information, and aren't settled, since one of its two states isn't counted as stable. At a charge of 0 the defect can capture a hole from the valence-band top, which frees 4.95 eV. The atoms then move, by 1.6 amu^½ Å in mass-weighted distance, and give 1.52 eV to phonons, so the emission peaks at 3.43 eV. Of that relaxation, 0.46 eV is the correction for the cell's size, mostly for the ions' polarisation beyond it. The motion and its forces are only those within the cell. By the forces that set off that motion, the phonons' mean energy is 69 meV, and so the Huang–Rhys factor is 22. That makes the band 0.77 eV wide at half its height in the cold, and 0.82 eV at 300 K. The two states' parabolas cross 1.9 eV up, which is the classical barrier to capture without light. Any error in DD-RSH-CAM's gap passes into these energies. This capture is at the level (+1/0), 4.95 eV above the valence-band top and 4.28 eV below the conduction-band bottom. That isn't among the levels above, since the state at a charge of +1 misses being stable by 0.45 eV where it comes nearest. In that state, with one unpaired electron and 91% of the atoms' spin on one As and six O, it has 6 O at 1.96 Å, where Al had 6 O at 1.91 Å.", "The charge −3 is stable by only 0.03 eV, which is within this method's error, so it may not be stable at all. In our tests on oxides of Zn, Cd or main-group metals, DD-RSH-CAM's gap was usually wider than the measured one, in nine of them by 0.7 eV on average. So this gap may be too wide, and levels may lie nearer one edge or both than is given."]}, "run_times": ["HSE06 single point, with a search for lower states, in our DFT code, 2 runs (84 atoms): 163 to 174 s each on 8 vCPUs (AMD EPYC, Intel Xeon).", "HSE06 relaxation, with a search for lower states, in our DFT code, 8 runs (84 atoms): 75 to 704 s each on 8 vCPUs (AMD EPYC, Intel Xeon).", "HSE06 band edges of the host in our DFT code (14 atoms): 12 s on 16 vCPUs (AMD EPYC).", "HSE06 relaxation of the host's own cell in our DFT code (14 atoms): 20 s on 8 vCPUs (AMD EPYC).", "HSE06 band edges of the host in our DFT code (14 atoms): 80 s on 8 vCPUs (Intel Xeon).", "DD-RSH-CAM single point, with a search for lower states, in our DFT code, 2 runs (84 atoms): 335 to 613 s each on 8 vCPUs (AMD EPYC, Intel Xeon).", "DD-RSH-CAM relaxation, with a search for lower states, in our DFT code, 8 runs (84 atoms): 305 to 1,529 s each on 8 vCPUs (AMD EPYC, Intel Xeon).", "DD-RSH-CAM band edges of the host in our DFT code (14 atoms): 18 s on 16 vCPUs (AMD EPYC).", "DD-RSH-CAM relaxation of the host's own cell in our DFT code (14 atoms): 108 s on 8 vCPUs (Intel Xeon).", "DD-RSH-CAM band edges of the host in our DFT code (14 atoms): 52 s on 8 vCPUs (AMD EPYC).", "HSE06 single point of a reference in our DFT code, 2 runs (1 to 2 atoms): 11 to 57 s each on 8 vCPUs (AMD EPYC).", "r²SCAN single point, with a search for lower states, in our DFT code, 6 runs (84 atoms): 34 to 70 s each on 8 vCPUs (AMD EPYC, Intel Xeon).", "r²SCAN single point of a reference in our DFT code, 2 runs (1 to 2 atoms): 3 to 6 s each on 8 vCPUs (AMD EPYC).", "G₀W₀ of the host in our DFT code (14 atoms): 7 s on 16 vCPUs (AMD EPYC).", "G₀W₀ of a doped supercell in our DFT code, 4 runs (84 atoms): 150 to 184 s each on 16 vCPUs (AMD EPYC, Intel Xeon)."]}